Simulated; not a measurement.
{"formula": "DyAl3C3", "space_group": "P6_3/mmc", "property": "point defect", "of": {"defect": "Al vacancy", "site": ["Al", "4f", "1/3", "2/3", 0.6341]}, "method": {"name": "HSE06 supercell at one k-point, with the atoms held where r²SCAN left them after a search in PBEsol, and corrected for its size", "program": "VASP 6.6.1, with our DFT code for the band gap and the permittivities, and pydefect 0.10.1 for the correction"}, "notes": ["At a charge of −1 or above, the vacancy's holes can bond the anions around it in many ways. So further starting structures brought those anions together, or moved one towards the empty site. The most promising new structures, if any, were also relaxed in r²SCAN, and count where it finds them clearly lower. A still lower one isn't ruled out.", "The remaining notes are on the crystal's structure and ground state.", "Dy is calculated as trivalent, with its 4f electrons held in the core, so their moment and levels are left out. Its PAW file is pslibrary's, regenerated with an added f projector that was set by agreement with VASP."], "caution": "Some of these results are doubtful; see the notes after them.", "values": {"host_band_gap_eV": 0.48}, "structure": {"cell": {"a": 3.419, "c": 17.266}, "sites": [["Dy", "2a", 0, 0, 0], ["Al", "2c", "1/3", "2/3", 0.25], ["Al", "4f", "1/3", "2/3", 0.6341], ["C", "2d", "1/3", "2/3", 0.75], ["C", "4f", "1/3", "2/3", 0.0933]], "relaxed_in": "r²SCAN", "starting_structure": "a calculated one from the Materials Project"}, "ground_state": {"method": "r²SCAN", "program": "our DFT code", "energy_above_hull_meV_per_atom": 0, "magnetic_order_without_4f_moments": "none"}, "notes_on_the_results": {"notes": ["By its imaginary polar vibration the perfect crystal would distort at 0 K, and these numbers are for the undistorted form.", "Charges from +3 to −3 were calculated, in a supercell of 126 atoms whose images lie 10.3 Å apart. There, at one mean-value k-point, away from Γ, VASP relaxed 30 defect structures with PBEsol, and then, with r²SCAN, the best at each charge that the defect held. A relaxation stops, often at its first step in the second functional, once it is predicted to gain under 4 meV more in the first or 8 meV in the second, and that gain is counted. One that runs out of steps may have up to 50 meV left. The size correction (after Kumagai and Oba) uses a static permittivity taken as 23 to over 200 by axis. In our DFT code's perturbation theory with r²SCAN a polar vibration is imaginary, at 49i cm⁻¹, so the crystal has no static permittivity of its own, and that vibration is taken as real and very soft. Of two sites it is on the one that is lowest at a charge of −3, by 1.41 eV in PBEsol. Its other charges were started only there, and on another site its levels may differ.", "VASP then ran HSE06 on six of the defect's structures and on the perfect cell, with the atoms held. Those are the states that were stable in r²SCAN or might become so, and the hybrid hasn't tested any other charge. The valence-band top is the perfect cell's highest level, moved by r²SCAN's step from its k-point to the true top, and the gap of 0.5 eV is HSE06's by our DFT code. The 4f electrons of Dy are held in the core, so any band edge, level or trapping that they would bring is left out.", "As the Fermi level rises through the gap, the defect's charge seems to go from +3 to −3. (+3/−3) isn't settled: at a charge of −1, a further hole may well be held like the one before it, but this method can't show by how much. The charge of +3 may not be stable at all, since the state at a charge of −1 may lie lower.", "Counting from the valence-band top, the study from r²SCAN's energies, in the same gap, has (+3/−3) unsettled at 0.28 eV. Not all of that study's levels are settled.", "At a charge of −3, its 4 nearest C (at first 2.00 to 2.10 Å away) move about 0.15 Å outwards. At a charge of +3, one C atom nearby moves 2.4 Å, into the empty site, and then has 3 C at 1.55 Å.", "These further numbers aren't settled. By HSE06's own states, at +3, +1, 0, −1, −2 and −3, (−1/−2) lies 0.05 eV inside the valence band, and (+3/−3) lies 0.17 eV below the conduction-band bottom. The energy of so spread a hole depends on the cell. At its one k-point, the perfect crystal's highest filled level lies 0.50 eV below the valence-band top, and the hole gains up to 0.08 eV by exchange with itself.", "At a charge of +3 it has in effect become C on Al's site beside a vacancy of C. No barrier to that change was calculated, so a plain vacancy may persist, with other levels. Only the nearest neighbours are listed, so longer bonds may be left out.", "The remaining notes are on the crystal's structure and ground state.", "In r²SCAN, a gap as narrow as this crystal's is often half the real one, or less."], "on_the_method": {"known_error": "This sort of defect wasn't checked systematically, but donors' levels deeper than 0.1 eV were 0.3 eV from measured ones on average, and anion vacancies' 0.5 eV."}}, "run_times": {"this_property": ["Our DFT code, r²SCAN single point (14 atoms, 98 k-points): 6 s on 4 vCPUs (AMD EPYC).", "Our DFT code, HSE06 single point (14 atoms, 128 k-points): 22 s on 16 vCPUs (AMD EPYC).", "Our DFT code, r²SCAN single point with band energies (14 atoms, 162 k-points, bands at 4 k-points): 8 s on 4 vCPUs (AMD EPYC).", "Our DFT code, r²SCAN DFPT Γ-point phonons, permittivity and Born charges with their ground state (14 atoms, 162 k-points, 1,024-point k-mesh for the field's response in a reduced basis, 1,600-point k-mesh for the sum of the electric susceptibility): 2.5 min on 16 vCPUs (AMD EPYC).", "pydefect, finite-size charge corrections, 40 runs: 3 to 6 s each on 4 vCPUs, summing to 2.3 min.", "Its runs, timed or not, include those on the perfect crystal, and the semilocal search for the defect's structures."]}}